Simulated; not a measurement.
{"formula": "Nb2Co21B6", "space_group": "Fm-3m", "property": "plasma frequency and Fermi velocity", "method": {"name": "r²SCAN", "program": "The DFT code and BoltzTraP2 26.3.1", "known_error": "In our tests on 28 metals, its plasma frequencies missed the measured ones by 13% in the median and were mostly too high, most of all in the magnets Fe and FeSn, at 1.7 and 2.6 times the measured."}, "notes": ["BoltzTraP2 interpolated the bands from 455 irreducible k-points. The sums over the Fermi surface are at 300 K, without spin–orbit coupling. The plasma frequency is Drude's, unscreened. All electrons are taken to have one mean free path λ, which isn't calculated. Correlations that make electrons heavier are left out.", "These are the figures of the magnetic order that is given, and can change much with that order.", "The remaining notes are on the crystal's structure and ground state.", "r²SCAN puts the magnetic metals Cr, Fe and Co too low in energy beside many of their compounds, so one that has been made can seem unstable, most of all where that element is among its competing phases.", "r²SCAN can give a metal moments that are too large, or that the real one lacks, and can choose the wrong order."], "values": {"plasma_frequency_eV": 2.92, "rms_fermi_velocity_1e5_m_per_s": 2.15, "resistivity_times_mean_free_path_1e-16_ohm_m2": 15.7, "spin_polarisation_of_current_percent": 51}, "structure": {"cell": {"a": 10.455}, "sites": [["Nb", "8c", 0.25, 0.25, 0.25], ["Co", "4a", 0, 0, 0], ["Co", "32f", 0.3834, 0.3834, 0.3834], ["Co", "48h", 0, 0.1713, 0.1713], ["B", "24e", 0.2743, 0, 0]], "relaxed_in": "r²SCAN", "starting_structure": "a calculated one from the Materials Project"}, "ground_state": {"method": "r²SCAN", "program": "dft", "energy_above_hull_meV_per_atom": 22, "magnetic_order": "ferromagnetic"}, "notes_on_the_results": {"notes": ["The mean plasma frequency is 2.54 eV for the majority spin and 1.45 eV for the minority spin, which add in squares. In these sums the two spins have 0.21 and 0.49 states per eV and atom, with root-mean-square velocities of 3.41 and 1.27 × 10⁵ m/s. With one relaxation time, the current's spin polarisation is 51%, in favour of the majority spin."]}, "run_times": {"this_property": ["r²SCAN single point with band energies, 16 runs (29 atoms, 7×7×7 k-mesh, spin-polarised): from 30 s (bands at 20 k-points) to 89 s (bands at 160 k-points) on 16 vCPUs (AMD EPYC), summing to 17 min.", "BoltzTraP2, band interpolation and Boltzmann transport, 5 runs (29 atoms): from 7 s (29 bands, 73 irreducible k-points) to 15 s (29 bands, 455 irreducible k-points) on 4 vCPUs (AMD EPYC), summing to 47 s.", "Together these used 4.7 vCPU-hours."]}}